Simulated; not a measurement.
{"formula": "LiCuZrSe3", "space_group": "P2_1/m", "property": "refractive index and optical absorption", "method": {"name": "r²SCAN by independent particles, moved to HSE06's gap, without excitons, local fields, phonons or spin–orbit coupling", "program": "dft", "known_error": "In our tests on 54 crystals with direct gaps over 1.2 eV, it missed the refractive index measured below the gap by 3% on average, while Abbe numbers were about a quarter too high, and absorption near the edge was often only half the measured."}, "notes": ["The onsets share the error of HSE06's gap. In our tests on nine compounds of Cu with an early transition metal, HSE06 was usually too wide, by 0.3 eV on average, and in two such oxides of Ag it was within 0.25.", "Coordinates of k are in the reciprocal axes of the conventional cell.", "The remaining notes are on the crystal's structure and ground state.", "r²SCAN puts Cu's and Ag's filled d levels too high, so such a compound's gap is typically 0.6 to 1.1 eV too narrow, and can close."], "caution": "Some of these results are doubtful; see the notes after them.", "values": {"refractive_index_at_long_wavelengths": 2.97, "electronic_permittivity": 8.8, "refractive_index_at_589_nm": 3.45, "refractive_index_at_589_nm_by_polarisation": {"at 38° from c": 3.06, "along b": 3.65, "at 52° from a": 3.66}, "birefringence_at_long_wavelengths": 0.336, "birefringence_at_589_nm": 0.601, "abbe_number": null, "onset_of_direct_absorption_at_1_per_μm_eV": 1.48, "onset_above_band_gap_eV": 0.66, "onset_of_direct_absorption_at_10_per_μm_eV": 2.17, "direct_absorption_at_589_nm_per_μm": 9.6, "efficiency_of_an_ideal_solar_cell_0.5_μm_thick_by_direct_absorption_percent": 16.0}, "structure": {"cell": {"a": 7.521, "b": 3.791, "c": 9.123, "beta": 104.25}, "sites": [["Li", "2e", 0.2352, 0.25, 0.2888], ["Cu", "2e", 0.0844, 0.25, 0.5898], ["Zr", "2e", 0.6865, 0.25, 0.177], ["Se", "2e", 0.0746, 0.25, 0.8498], ["Se", "2e", 0.5815, 0.25, 0.855], ["Se", "2e", 0.7391, 0.25, 0.4738]], "relaxed_in": "r²SCAN", "starting_structure": "a calculated one from the Alexandria database"}, "ground_state": {"method": "r²SCAN", "program": "dft", "energy_above_hull_meV_per_atom": 6, "magnetic_order": "none"}, "notes_on_the_results": {"notes": ["Every transition is moved up by 0.53 eV, which makes the least direct gap 0.88 eV, as in HSE06. The band gap in HSE06 is 0.82 eV, and without phonons nothing is absorbed between the two.", "The transition across r²SCAN's least direct gap, at the zone-boundary point k = (0, 0, 0.5), is weak: its Kane energy 2|p|²/m is 0.03 eV, as a mean over polarisations. The first transition at that point whose mean Kane energy is 1 eV or more lies 1.26 eV higher.", "Direct absorption that is under 1 per μm, but can still matter in a thick piece, begins at the least direct gap of 0.88 eV.", "Some polarisation reaches 1 per μm at 0.92 eV, but from 0.93 to 1.41 eV none does, and only at 1.59 eV do they all. The first polarisation lies along b and the last at 35° from a, 90° apart. In between, the strongest absorption falls back to 0.33 per μm, at 1.20 eV.", "Up to 8 eV, the mean ε₂, smoothed by 0.1 eV, has peaks of 12 at 2.9 eV and 8.7 at 5.8 eV.", "Light of 589 nm lies above the direct gap, so the index there is the real part of a complex one, which we haven't tested and which can change fast with the wavelength. The mean index rises by 0.3028 from 656 to 486 nm, for an Abbe number of 8.1, which doesn't count, since the crystal absorbs at or near those wavelengths.", "Sunlight (AM1.5G) offers 53.3 mA/cm² above the band gap of 0.82 eV, of which a film 500 nm thick on a mirror, with no reflection at its front, absorbs 33.4 by direct transitions. With only the radiative loss of a perfect absorber with that gap, a film's efficiency would be 16.0%. That is as uncertain as the absorption near the edge.", "The shift exceeds the gap that it corrects, so the strength of the absorption near the edge is uncertain.", "A weaker band lies below the main absorption, and the onset at 1 per μm may be either's."]}, "run_times": {"this_property": ["HSE06 single point with band energies (12 atoms, 70 k-points, bands at 2 k-points): 63 s on 16 vCPUs (Intel Xeon).", "HSE06 single point (12 atoms, 70 k-points): 56 s on 16 vCPUs (Intel Xeon).", "r²SCAN single point with independent-particle optics (12 atoms, 120 k-points, 141 bands, k·p interpolation between the k-points): 3.2 min on 4 vCPUs (Intel Xeon).", "r²SCAN single point with independent-particle optics (12 atoms, 120 k-points, 1 k-point for the optics, 26 empty bands): 71 s on 4 vCPUs (Intel Xeon).", "Together these used 49 vCPU-minutes."]}}